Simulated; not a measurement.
{"formula": "Gd2CuO4", "space_group": "I4/mmm", "property": "the electronic and static permittivities, Born charges and optical vibrations at Γ", "method": {"name": "the dielectric response, starting from the crystal as relaxed in r²SCAN+rVV10", "program": "our DFT code", "run_in": "r²SCAN+rVV10, with PBEsol+U's ε∞", "as_run": ["Our DFT code calculated the vibrations at Γ and the Born charges in r²SCAN+rVV10, from the forces and the Berry phases with atoms moved, for the relaxed crystal, in its magnetic order and averaged over that order's domains. Perturbation theory here doesn't take that functional with spin, so the electronic permittivity is PBEsol+U's, on the same structure. HSE06 gave no electronic permittivity. The electrons did not reach self-consistency. So PBEsol stood in, with a U of 7 eV on Cu. In our tests PBEsol+U's value was 8 to 34% above HSE06's in seven magnets, so it doesn't compare well with another crystal's in HSE06."], "by_quantity": ["birefringence: PBEsol+U, on the structure from r²SCAN+rVV10, of the electrons alone, at long wavelengths; in size", "electronic permittivity: PBEsol+U, on the structure from r²SCAN+rVV10", "refractive index: PBEsol+U, on the structure from r²SCAN+rVV10, of the electrons alone, at long wavelengths"], "in_general": "Perturbation theory gives the electronic permittivity and, except in most magnets, the Born charges. Where it can't take the ground state's functional, another stands in. Harmonic vibrations give the ions' part. Against measurements, r²SCAN's electronic permittivity was typically 5% off (HSE06's 2%), at worst 31% high or 66% low, and the top frequency 3%. Across 120 crystals, r²SCAN's static permittivity was typically 4% off below 20, and 21% above. Our DFT code gives the electrons' response and force constants. A repeat uses VASP. Our own scripts take slopes where runs give only forces or Berry phases, impose symmetry and sum rules, find the modes, and apply Gonze and Lee's formulas."}, "structure": {"cell": {"a": 3.869, "c": 11.798}, "sites": [["Gd", "4e", 0, 0, 0.3503], ["Cu", "2a", 0, 0, 0], ["O", "4c", 0, 0.5, 0], ["O", "4d", 0, 0.5, 0.25]], "relaxed_in": "r²SCAN+rVV10", "starting_structure": "a calculated one from the Materials Project"}, "values": {"electronic_permittivity": "6.91 (in PBEsol+U, on the structure from r²SCAN+rVV10)", "static_permittivity": 19.3, "refractive_index": "2.629 (in PBEsol+U, on the structure from r²SCAN+rVV10)", "birefringence": "0.643 (in PBEsol+U, on the structure from r²SCAN+rVV10)", "lowest_optical_vibration_at_Γ_in_cm⁻¹": "118 (in r²SCAN+rVV10)", "highest_vibration_at_Γ_without_the_longitudinal_shift_in_cm⁻¹": "568 (in r²SCAN+rVV10)", "highest_vibration_at_Γ_with_the_longitudinal_shift_in_cm⁻¹": 624}, "notes_on_the_results": {"notes": ["Our DFT code calculated the vibrations at Γ and the Born charges in r²SCAN+rVV10, from the forces and the Berry phases with atoms moved, for the relaxed crystal, in its magnetic order and averaged over that order's domains. Perturbation theory here doesn't take that functional with spin, so the electronic permittivity is PBEsol+U's, on the same structure. HSE06 gave no electronic permittivity. The electrons did not reach self-consistency. So PBEsol stood in, with a U of 7 eV on Cu. In our tests PBEsol+U's value was 8 to 34% above HSE06's in seven magnets, so it doesn't compare well with another crystal's in HSE06.", "Electronic permittivity ε∞, with the ions held: 7.98 in the plane of a and b and 4.77 along c, with a mean of 6.91. Well below the gap and above the vibrations, the mean gives a refractive index of 2.629, and the birefringence is 0.643, with the lower index for a field along c.", "Born charges in e, as means over directions: Gd +3.98, Cu +1.94 (principal values +0.56, +2.62 and +2.62), O1 −2.33 (principal values −3.06, −2.09 and −1.83), O2 −2.62 (principal values −2.79, −2.79 and −2.28).", "Static permittivity, with the ions free and the cell held: 21.8 in the plane of a and b and 14.2 along c, with a mean of 19.3. Of the 12.4 that the ions add to the mean, 4.38 comes from the vibration at 296 cm⁻¹ (kinetic energy 82% O and 17% Cu), 2.98 from that at 118 cm⁻¹ (51% Cu, 29% O and 20% Gd) and 2.63 from that at 267 cm⁻¹ (85% O). The polar vibrations' mean frequency, weighted by what each adds and taken over inverse squares, is 192 cm⁻¹.", "Optical vibrations at Γ, without the longitudinal shift, in cm⁻¹: 118* (×2), 120 (×2), 135*, 221, 267*, 275, 296* (×2), 353, 358* (×2), 521*, 522 (×2), 568* (×2). Those marked * are infrared-active. The lowest one's kinetic energy is 51% Cu, 29% O and 20% Gd, and the highest one's 87% O and 13% Cu. With the field that a long polar wave brings, the highest frequency in any direction is 624 cm⁻¹.", "For comparison, the crystal was relaxed again and calculated wholly in PBEsol, with a U of 7 eV on Cu, without dispersion forces. Its volume there is 0.5% smaller. That gives a mean electronic permittivity of 6.94 and a static one of 21.8, with the lowest vibration at 110 cm⁻¹."]}, "run_times": {"this_calculation": ["Our DFT code, r²SCAN+rVV10 finite-difference Γ-point phonons with their ground state (14 atoms, 128 k-points, spin-polarised): 18 min on 16 vCPUs (AMD EPYC).", "Our DFT code, r²SCAN+rVV10 single point with Berry-phase polarisation, 10 runs (14 atoms, 7×7×7 k-mesh, spin-polarised): 58 s to 6.0 min each on 16 vCPUs, summing to 27 min.", "Our DFT code, HSE06 single point, with its SCF unconverged, 2 runs (14 atoms, 48 k-points, spin-polarised): 54 s to 1.9 min each on 16 vCPUs (AMD EPYC).", "Our DFT code, PBEsol+U single point, 9 runs (14 atoms, spin-polarised): from 9 s (36 k-points, light settings) to 42 s (200 k-points) on 4 vCPUs (Intel Xeon), summing to 3.3 min.", "Our DFT code, PBEsol+U search for the lowest filling of the orbitals, 3 runs (14 atoms, 3×3×3 k-mesh, spin-polarised, light settings): 8 to 19 s each on 4 vCPUs, summing to 36 s.", "Our DFT code, PBEsol+U single point with band energies, 2 runs (14 atoms, 200 k-points, bands at 134 k-points, spin-polarised): 12 to 29 s each on 16 vCPUs.", "Our DFT code, PBEsol+U single point with band energies, 4 runs (14 atoms, 200 k-points, spin-polarised): from 24 s (bands at 8 k-points) to 66 s (bands at 20 k-points) on 4 vCPUs, summing to 3.0 min.", "Our DFT code, PBEsol+U DFPT permittivity and Born charges with their ground state (14 atoms, 200 k-points, 800-point k-mesh for the field's response in a reduced basis, spin-polarised): 13 min on 16 vCPUs (Intel Xeon).", "Our DFT code, PBEsol+U relaxation (14 atoms, 120 k-points, spin-polarised, 5 steps): 18 s on 16 vCPUs (AMD EPYC).", "Our DFT code, PBEsol+U DFPT Γ-point phonons, permittivity and Born charges with their ground state (14 atoms, 200 k-points, 800-point k-mesh for the field's response in a reduced basis, spin-polarised): 26 min on 16 vCPUs (Intel Xeon).", "Together these used 24 vCPU-hours."]}}